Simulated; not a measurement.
{"formula": "TiSi", "space_group": "Pnma", "property": "dilute substitutional solute", "of": {"solute": "Ir"}, "method": {"name": "r²SCAN supercell, relaxed in a fixed cell and corrected for its strain", "program": "dft", "known_error": "In pure non-magnetic metals, plain r²SCAN missed 22 measured heats of solution by 0.13 eV on average and up to 0.5, 32 changes of volume by 0.6 Å³ and up to 3.8, with transition metals' the worst, and 18 bindings with a vacancy by 0.07 eV and up to 0.2, and all three heats at saturation were 0.3 to 0.7 eV too high; no compound was checked."}, "notes": ["One atom of Ir took the place of one of Si or Ti in a supercell of 64 atoms that repeats every 10.0 Å, and the atoms were relaxed in the fixed cell. Each of two unlike sites was calculated.", "No site between the atoms was calculated. Each relaxation kept its starting symmetry, so a lower form with less would have been missed. Zero-point motion and the entropy of vibrations are left out."], "structure": {"cell": {"a": 6.508, "b": 3.631, "c": 4.99}, "sites": [["Ti", "4c", 0.1759, 0.25, 0.1284], ["Si", "4c", 0.044, 0.25, 0.6448]], "relaxed_in": "r²SCAN", "starting_structure": "a calculated one from the Materials Project"}, "values": {"replaces": "Si", "heat_of_solution_from_its_element_eV": 0.11, "chemical_potential_of_the_replaced_atom_for_that_heat_from_its_element_eV": -0.59, "heat_of_solution_at_saturation_eV": 1.74, "change_of_volume_Å3_per_solute_atom": 6.5}, "ground_state": {"method": "r²SCAN", "program": "dft", "energy_above_hull_meV_per_atom": 0, "magnetic_order": "none"}, "notes_on_the_results": {"notes": ["Its heat of solution on Si is 0.11 eV, counted from fcc Ir (space group Fm-3m). That is for the growth of the host that favours the solute most, with a chemical potential, counted from the element at 0 K, of −0.59 eV for Si, in equilibrium with solid Ti₅Si₄ from the Materials Project. It would be 0.23 eV on Ti, in the growth that favours each. At saturation the heat on Si is 1.74 eV, with chemical potentials, counted from the elements at 0 K, of −1.63 eV for Ir and −0.59 eV for Si, in equilibrium with solid Ti₅Si₄ from the Materials Project and solid Ti₂IrSi₂ from Alexandria. The higher that is, the less dissolves.", "Relaxing moves the nearest atoms: 2 Si by 0.01 Å outwards on average; 7 Ti by 0.01 Å outwards on average. By the cell's stress and the host's bulk modulus, each atom of Ir would swell the crystal by 6.5 Å³, or 44% of a mean atom's volume. For the fixed cell's strain, 0.01 eV has been taken off its energy there. The Ir has next to no moment."]}, "run_times": {"this_property": ["Choice of a supercell: 2 s on 16 vCPUs (Intel Xeon).", "r²SCAN single point, 3 runs (8 atoms, 1,152 k-points): 18 to 19 s each on 4 vCPUs (AMD EPYC), summing to 55 s.", "r²SCAN single point, 4 runs (64 atoms): from 71 s (3×3×3 k-mesh, spin-polarised) to 5.2 min (144 k-points) on 16 vCPUs, summing to 10 min.", "r²SCAN relaxation in a fixed cell, 4 runs (64 atoms, 3×3×3 k-mesh): from 44 s to 69 s (both of those: 4 steps) on 16 vCPUs, summing to 3.8 min.", "Together these used 3.8 vCPU-hours.", "Its runs, timed or not, include those on the perfect crystal, but not any shared ones behind its elements' energies and its competing phases."]}}